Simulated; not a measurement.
{"formula": "Sc3Cu4Ga2", "space_group": "P-3m1", "property": "Bader charges", "method": {"name": "r²SCAN, with Bader's analysis of the density", "program": "our DFT code", "known_error": "In our tests on over 100 crystals, our DFT code's and VASP's mean charges of an element differed by 0.01 e in the median, and by about 0.3 e at most, in perchlorates, where our DFT code's match a calculation with all the electrons."}, "notes": ["Sites are numbered by element in the order of the structure's list, and are given only where an element's atoms differ by 0.05 e or more.", "A Bader charge is not an oxidation state: in a salt it's usually smaller, and in an alloy it also counts how the atoms share the space.", "Our own script averages the atoms' charges, and gives any maximum of the density on a bond between two like atoms of a non-metal or metalloid to those atoms.", "Electrons between the atoms, as in an electride, count as an atom's unless the density has a maximum there."], "structure": {"cell": {"a": 4.429, "c": 8.134}, "sites": [["Sc", "1a", 0, 0, 0], ["Sc", "2d", "1/3", "2/3", 0.4054], ["Cu", "2c", 0, 0, 0.3421], ["Cu", "2d", "1/3", "2/3", 0.081], ["Ga", "2d", "1/3", "2/3", 0.7744]], "relaxed_in": "r²SCAN", "starting_structure": "a calculated one from the Alexandria database"}, "values": {"mean_charges_e": {"Sc": 1.44, "Cu": -0.78, "Ga": -0.59}, "charges_of_unlike_sites_e": {"Sc1": 1.51, "Sc2": 1.4, "Cu1": -0.93, "Cu2": -0.64}, "mean_basin_volumes_Å3": {"Sc": 11.1, "Cu": 16.8, "Ga": 18.8}}, "ground_state": {"method": "r²SCAN", "program": "our DFT code", "energy_above_hull_meV_per_atom": 86, "magnetic_order": "none"}, "notes_on_the_results": {"notes": ["The remaining notes are on the crystal's structure and ground state.", "Another structure of this formula, one from Alexandria in space group C2/m, lies 54 meV per atom below the crystal."]}, "run_times": {"this_property": ["Our DFT code, r²SCAN single point with Bader charges (9 atoms, 726 k-points): 31 s on 4 vCPUs (Intel Xeon)."]}}